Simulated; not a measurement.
{"formula": "YMoB3", "space_group": "P2_1/m", "property": "relaxed structure and formation energy", "method": {"name": "r²SCAN", "program": "dft", "known_error": "On alloys and other crystals with few anions or none in our tests, it missed measured formation enthalpies by 0.05 eV per atom and volumes by 1.5% on average. Its competing phases and elements may have used one too. Put on one zero, their energies agreed within 0.13 meV per atom in nine of ten, but about one magnetic run in fifty ended in another state."}, "notes": ["A learned potential took the relaxation's first steps, and DFT finished it. No distortion of lower symmetry was looked for, except any that an order of spins or orbitals brings, so the crystal may be unstable against one.", "The hull is built from a list of measured and predicted phases of these elements, in the same method. Most of those were relaxed by a learned potential and then loosely by DFT, which in a few left the potential's cell as it was.", "In our tests the cohesive energies of 22 transition metals missed by 0.4 eV per atom on average, and a compound carries its elements' errors in proportion.", "The states at the Fermi level are averaged over about 0.1 eV.", "A label such as B1 counts that element's sites, in the structure's order.", "Our list of phases has no other structure of this formula, so none was compared."], "structure": {"cell": {"a": 5.433, "b": 3.162, "c": 6.852, "beta": 102.14}, "sites": [["Y", "2e", 0.1744, 0.25, 0.2096], ["Mo", "2e", 0.3123, 0.25, 0.7196], ["B", "2e", 0.581, 0.25, 0.0252], ["B", "2e", 0.5876, 0.25, 0.5039], ["B", "2e", 0.9163, 0.25, 0.5064]], "relaxed_in": "r²SCAN", "before_relaxation": {"source": "a calculated one, made by putting other elements into a structure from the Materials Project or the Crystallography Open Database and relaxing it with the learned potential PET-OMat", "space_group": "P2_1/m", "cell": {"a": 5.455, "b": 3.152, "c": 6.821, "beta": 101.68}, "sites": [["Y", "2e", 0.1753, 0.25, 0.2045], ["Mo", "2e", 0.3095, 0.25, 0.7193], ["B", "2e", 0.5751, 0.25, 0.0244], ["B", "2e", 0.5887, 0.25, 0.5063], ["B", "2e", 0.9163, 0.25, 0.507]]}}, "values": {"formation_energy_eV_per_atom": -0.65, "energy_above_hull_meV_per_atom": 0, "cohesive_energy_eV_per_atom": 6.31, "band_gap_eV": 0.0, "states_at_fermi_level_per_eV_per_atom": 0.2, "unenhanced_sommerfeld_coefficient_mJ_per_K2_per_mol_of_atoms": 0.48, "density_g_per_cm3": 6.27, "volume_Å3_per_atom": 11.51, "magnetic_order": "none", "dimensions_of_bonding": 3, "is_polar": false, "nearest_neighbours_Å": {"B–B": 1.78, "Mo–B": 2.29, "Y–B": 2.63}, "neighbours": {"Y": "10 B (9 at 2.63 to 2.78 and 1 at 3.21 Å), 5 Mo (2 at 3.15, 2 at 3.20 and 1 at 3.42 Å) and 4 Y (2 at 3.16 and 2 at 3.47 Å)", "Mo": "9 B at 2.29 to 2.37 Å, 5 Y (2 at 3.15, 2 at 3.20 and 1 at 3.42 Å) and 2 Mo at 3.16 Å", "B1": "2 B at 1.81 Å (122° apart), 3 Mo (1 at 2.29 and 2 at 2.34 Å) and 4 Y (1 at 2.77, 2 at 2.78 and 1 at 3.21 Å)", "B2": "3 B (1 at 1.78 and 2 at 1.84 Å), 3 Mo (1 at 2.31 and 2 at 2.34 Å) and 3 Y (2 at 2.64 and 1 at 2.68 Å)", "B3": "3 B (1 at 1.78 and 2 at 1.84 Å), 3 Mo (1 at 2.33 and 2 at 2.37 Å) and 3 Y (2 at 2.63 and 1 at 2.70 Å)"}, "lowest_mixture_of_other_formulas": [{"formula": "Y3MoB7", "space_group": "Cmcm", "share_of_atoms": 0.733, "formation_energy_eV_per_atom": -0.642, "structure_is_by_analogy": true}, {"formula": "MoB", "space_group": "I4_1/amd", "share_of_atoms": 0.267, "formation_energy_eV_per_atom": -0.525, "structure_is_from": "the Materials Project"}], "energy_above_that_mixture_meV_per_atom": -39}, "notes_on_the_results": {"notes": ["The formation energy is relative to hcp Y (ferromagnetic in r²SCAN, unlike the real metal; the moments lower it by about 40 meV per atom), bcc Mo and α-rhombohedral B.", "The relaxed crystal is itself among the listed phases, one built by analogy with a form of DyMoB₃.", "No lower state came from starting with parallel or opposed spins.", "Its electrons could fill whole bands, but these overlap the next by at least 0.89 eV."]}, "run_times": {"relaxation_and_ground_state": ["The learned potential PET-MAD, first guess at the structure, which DFT may not use (10 atoms): 16 s on 4 vCPUs (Intel Xeon).", "r²SCAN single point, 6 runs (10 atoms): from 9 s (270 k-points, light settings) to 18 s (80 k-points, spin-polarised) on 4 vCPUs (AMD EPYC), summing to 65 s.", "r²SCAN single point, 9 runs: from 7 s (10 atoms, 270 k-points, spin-polarised, light settings) to 16 s (20 atoms, 150 k-points, spin-polarised, light settings) on 16 vCPUs (AMD EPYC), summing to 93 s.", "r²SCAN relaxation, 2 runs (10 atoms): 11 s (320 k-points, 6 steps) and 14 s (792 k-points, 4 steps) on 16 vCPUs (AMD EPYC).", "r²SCAN single point with band energies (10 atoms, 378 k-points, bands at 516 k-points): 10 s on 16 vCPUs (AMD EPYC).", "Together these used 40 vCPU-minutes."]}}